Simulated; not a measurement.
{"formula": "TiNiIrAl", "space_group": "F-43m", "property": "effective masses", "method": {"name": "r²SCAN without spin–orbit coupling or phonons, as the bare bands' conductivity masses, averaged over each edge's carriers at 300 K", "program": "The DFT code and BoltzTraP2 26.3.1", "known_error": "We have no test on magnets, whose masses depend strongly on the functional."}, "notes": ["The distance to the next band is the least at one k-point, among the states within 0.1 eV of the edge.", "The masses are averaged over magnetic domains.", "Spin–orbit coupling on its heavy atoms can change the masses markedly.", "The moments are held in their order, which a real crystal may have lost at 300 K. Another order, even of nearly the same energy, can halve or double a heavy mass.", "The remaining notes are on the crystal's structure and ground state.", "r²SCAN can choose the wrong magnetic order, or give one to a crystal that really has none."], "caution": "Some of these results are doubtful; see the notes after them.", "structure": {"cell": {"a": 6.001}, "sites": [["Ti", "4a", 0, 0, 0], ["Ni", "4c", 0.25, 0.25, 0.25], ["Ir", "4d", 0.75, 0.75, 0.75], ["Al", "4b", 0.5, 0.5, 0.5]], "relaxed_in": "r²SCAN", "starting_structure": "a calculated one from the Open Quantum Materials Database"}, "values": {"electron_mass_mₑ": 1.1, "electron_density_of_states_mass_mₑ": 3.8, "effective_density_of_conduction_states_at_300_K_per_cm3": 1.9e+20, "distance_to_the_next_conduction_band_of_its_spin_eV": 0.25, "hole_mass_mₑ": 0.59, "hole_density_of_states_mass_mₑ": 3.1, "effective_density_of_valence_states_at_300_K_per_cm3": 1.4e+20, "distance_to_the_next_valence_band_of_its_spin_eV": 0.0}, "ground_state": {"method": "r²SCAN", "program": "dft", "energy_above_hull_meV_per_atom": 0, "magnetic_order": "antiferromagnetic"}, "notes_on_the_results": {"notes": ["The gap of these bands, 0.27 eV, is well under HSE06's, 1.22, but HSE06 can overstate the gaps of such compounds, so either may be the nearer.", "The real crystal may be a metal, without these band edges.", "The magnetic cell is twice as large as the crystal's primitive cell. That folds the bands, so the next band can be the same one, brought from another wavevector.", "The remaining notes are on the crystal's structure and ground state.", "Calculated moments can open a gap as narrow as this crystal's in one that is really a metal, as r²SCAN's do in TaSe₂, though a real gap may also be wider."]}, "run_times": {"this_property": ["r²SCAN single point with band energies, 2 runs (8 atoms, 392 k-points, spin-polarised): 17 s (bands at 2 k-points) and 21 s (bands at 58 k-points) on 4 vCPUs (AMD EPYC).", "r²SCAN single point with band energies, 5 runs (8 atoms, 392 k-points, spin-polarised): from 14 s (bands at 262 k-points) to 25 s (bands at 320 k-points) on 16 vCPUs (AMD EPYC), summing to 1.7 min.", "BoltzTraP2, band interpolation and Boltzmann transport (8 atoms, 10 bands, 816 irreducible k-points): 43 s on 4 vCPUs (Intel Xeon).", "Together these used 33 vCPU-minutes."]}}